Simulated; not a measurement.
{"what": "Decomposition of WOBr4 in the gas", "formula": "WOBr4", "about": "The first step by which one uncharged molecule falls into two, in the gas, which competes with atomic layer deposition. Routes of several steps, chains of radicals, reactions between molecules and those on surfaces weren't searched, and any of them can be far faster. The molecule is a precursor, a co-reactant or a possible by-product of a cycle that deposits a conductor, and may never have been made. Formulas show which atoms are joined, and no multiple bonds.", "method": {"program": "The DFT code, in Gaussian basis sets, with all electrons and scalar relativity (X2C), but for the values that are marked as in plane waves.", "search": "The learned potential OrbMol-v2 searched each species' shapes, conformers and spins. It also ranked the breaking of every bond outside a ring, and the usual eliminations, in which an atom or group moves through a ring of up to six to another that then leaves. It sought the saddles of up to six with low products. DFT followed the loss of each ligand from a metal, and what the potential found likeliest of the rest. Retro-ene steps, those that break two bonds of a ring, and most within one alkyl group weren't searched.", "structures": "The lowest few forms of each low spin, and the saddles, were relaxed in PBE0-D3(BJ), which also gave the harmonic vibrations. That used x2c-TZVPPall on C and H, and the energies' basis on other atoms.", "energies": "Single points on those structures, each with a search for lower electronic states, in x2c-TZVPPall (quadruple zeta from K on) with added diffuse functions, and with no counterpoise correction. Open shells are unrestricted, and so is a singlet where that lowers it. Each species has the spin that is lowest in ωB97M-V, which is the main method, and a saddle has the molecule's. ωB97M(2) is a double hybrid, which can fail badly for a partly filled d shell.", "CCSD(T)": "On restricted Hartree–Fock orbitals, in x2c-TZVPPall, plus MP2's change on going to x2c-QZVPPall with added diffuse functions. Hf to Hg instead have cc-pwCVTZ-PP and cc-pwCVQZ-PP, with core potentials. The valence is correlated, with any shells just under it. It isn't extrapolated to a complete basis.", "plane_waves": "Four functionals that are used on metals' surfaces are shown for comparison, and enter no rate. They are PAW single points on the same structures and spins, with 10 Å or more between periodic images, and cutoffs centred on 510 or 570 eV. RPBE has no dispersion, and optB88-vdW is close kin to rev-vdW-DF2, so their agreement shows little.", "thermal_terms": "An ideal gas of rigid rotors with unscaled harmonic vibrations, in one conformer. The entropy of modes under about 100 cm⁻¹ is damped by Grimme's formula. All the methods share these terms, and the spin–orbit shift.", "charges_and_bond_orders": "Intrinsic charges come from the DFT code's own form of intrinsic atomic orbitals, and bond orders are Wiberg–Mayer indices in similar orbitals.", "rates": "A channel with a saddle has transition-state theory's rate, with no tunnelling. One without is a rough ceiling, as no path was calculated: the equilibrium constant, times the rate at which its products would rejoin at every collision of hard spheres 5 Å across. That ceiling and kT/h cap every channel. A barrier to rejoining, a change of spin or the need to line up can make the real rate lower by powers of ten. Each is then slowed to 100 Pa of N2 by Lindemann and Hinshelwood's formula, with strong collisions and harmonic states. They're forward rates alone, and an error of 10 kJ/mol changes one 8-fold at 300 °C. The shared entropies' error can be tenfold too, and isn't in the spread."}, "check_against_measurements": "On 30 measured transition metals' bond enthalpies (nearly all to F, Cl or methyl, and none of them to Zr or Hf), ωB97M-V is off by a mean of 18 kJ/mol (4.8%), and passes the marks that were set beforehand. Those had too few cases like this molecule's fastest channel to check it. Against 5 measured rates of silanes' and aluminium alkyls' eliminations at high pressure, the rates were off by a mean factor of 18.1 in ωB97M-V, 19.8 in PBE0-D3(BJ) and 86.0 in r²SCAN-D4. As free-energy barriers, in ωB97M-V, 8 differences between them of over 0.2 eV (0.68 on average) were 29% off, and 100% had the right sign. So ωB97M-V missed our pass mark (tenfold, with differences under 50% off and 85% right in sign). No transition metal's rate was checked, nor the slowing at low pressure.", "searched": {"starts_of_the_molecule": 20, "channels_ranked_by_the_learned_potential": 3, "saddles_sought": 0, "saddles_that_it_found": 0}, "doubts": ["Some of these results are doubtful; see the notes after them."], "channels": [{"reaction": "WOBr4 → WOBr3 + Br", "how": "a ligand leaves the metal", "products_less_the_molecule": {"enthalpy_at_298_K_kJ_per_mol": {"ωB97M-V": 178.0, "PBE0-D3(BJ)": 208.7, "r²SCAN-D4": 225.9, "ωB97M(2)": 208.7, "CCSD(T)": 201.2}, "agreement": "They agree on its sign, and span 48 kJ/mol, or 27% of ωB97M-V's.", "the_same_in_plane_waves": {"rev-vdW-DF2": 237.3, "r²SCAN+rVV10": 229.7, "optB88-vdW": 234.4, "RPBE": 199.6}, "spin–orbit_shift_within_those_kJ_per_mol (self-consistent two-component PBE0's)": -17.1, "PBE0-D3(BJ)_entropy_at_298_K_and_1_bar_J_per_mol_K": 158}, "ceiling_on_the_forward_rate_at_300_°C": {"log10_per_s_in_100_Pa_of_N2": {"ωB97M-V": -0.5, "PBE0-D3(BJ)": -2.6, "r²SCAN-D4": -3.9, "ωB97M(2)": -2.6, "CCSD(T)": -2.1}, "in_ωB97M-V": {"at_high_pressure": {"log10_per_s": 1.6, "Arrhenius_energy_kJ_per_mol": 174, "log10_of_the_prefactor_per_s": 17.5}, "log10_of_the_share_of_10_Pa_of_this_reactant_that_this_step_alone_would_split_at_equilibrium": -2.0}}}, {"reaction": "WOBr4 → WBr4 + O", "how": "a ligand leaves the metal", "products_less_the_molecule": {"enthalpy_at_298_K_kJ_per_mol": {"ωB97M-V": 539.0, "PBE0-D3(BJ)": 551.4, "r²SCAN-D4": 590.3, "ωB97M(2)": 588.9, "CCSD(T)": 573.5}, "agreement": "They agree on its sign, and span 51 kJ/mol, or 10% of ωB97M-V's.", "the_same_in_plane_waves": {"rev-vdW-DF2": 646.8, "r²SCAN+rVV10": 592.7, "optB88-vdW": 636.0, "RPBE": 592.4}, "spin–orbit_shift_within_those_kJ_per_mol (self-consistent two-component PBE0's)": -3.6, "PBE0-D3(BJ)_entropy_at_298_K_and_1_bar_J_per_mol_K": 147}, "ceiling_on_the_forward_rate_at_300_°C": {"log10_per_s_in_100_Pa_of_N2": {"ωB97M-V": -31.7, "PBE0-D3(BJ)": -32.9, "r²SCAN-D4": -36.4, "ωB97M(2)": -36.3, "CCSD(T)": -34.9}, "in_ωB97M-V": {"at_high_pressure": {"log10_per_s": -31.7, "Arrhenius_energy_kJ_per_mol": 533, "log10_of_the_prefactor_per_s": 16.8}, "log10_of_the_share_of_10_Pa_of_this_reactant_that_this_step_alone_would_split_at_equilibrium": -18.8}}}], "these_channels_together": {"conditions": "10 Pa of the vapour in 100 Pa of N2. In ωB97M-V at 300 °C the fastest is WOBr4 → WOBr3 + Br, which has only a ceiling. It's for single molecules, with no oligomer counted.", "fastest_of_them_at_300_°C": "the same in every method", "log10_of_the_ceiling_on_the_forward_rate_per_s": {"100 °C": {"ωB97M-V": -7.7, "PBE0-D3(BJ)": -11.6, "r²SCAN-D4": -13.8, "ωB97M(2)": -11.6, "CCSD(T)": -10.6}, "200 °C": {"ωB97M-V": -3.2, "PBE0-D3(BJ)": -6.0, "r²SCAN-D4": -7.6, "ωB97M(2)": -6.0, "CCSD(T)": -5.3}, "300 °C": {"ωB97M-V": -0.5, "PBE0-D3(BJ)": -2.6, "r²SCAN-D4": -3.9, "ωB97M(2)": -2.6, "CCSD(T)": -2.1}, "400 °C": {"ωB97M-V": 1.3, "PBE0-D3(BJ)": -0.4, "r²SCAN-D4": -1.4, "ωB97M(2)": -0.4, "CCSD(T)": 0.0}}, "spread_across_methods_in_powers_of_ten": {"100 °C": 6.1, "200 °C": 4.4, "300 °C": 3.4, "400 °C": 2.7}, "°C_at_which_the_ceiling_on_the_forward_rate_reaches_0.01_per_s": {"ωB97M-V": 240, "PBE0-D3(BJ)": 325, "r²SCAN-D4": 370, "ωB97M(2)": 325, "CCSD(T)": 305}, "°C_at_which_WOBr4 → WOBr3 + Br_alone_would_split_1%_of_10_Pa_of_its_reactant_at_equilibrium": {"ωB97M-V": 300, "PBE0-D3(BJ)": 400, "r²SCAN-D4": 455, "ωB97M(2)": 400, "CCSD(T)": 375}}, "species": [{"species": "WOBr4", "spin_in_ωB97M-V": "singlet", "in_PBE0-D3(BJ)": {"ligands": [{"ligand": "Br", "count": 4, "distances_Å": {"W–Br": [2.44]}, "summed_bond_order": 0.91, "intrinsic_charge_e": -0.25}, {"ligand": "O", "count": 1, "distances_Å": {"W–O": [1.661]}, "summed_bond_order": 1.99, "intrinsic_charge_e": -0.4}], "centre's_charge_e": {"intrinsic": 1.39, "Bader": 2.41}, "dipole_moment_D": 0.7, "highest_filled_level_eV": -8.02, "orbital_gap_eV": 3.07, "zero_point_energy_kJ_per_mol": 18.1, "entropy_at_298_K_J_per_mol_K": 426, "atoms_Å": "W 0.000 0.000 0.000; Br -0.194 1.574 -1.854; Br -1.874 1.185 1.022; Br -0.725 -1.955 1.266; Br 0.953 -1.567 -1.611; O 1.320 0.549 0.845"}}, {"species": "WOBr3", "spin_in_ωB97M-V": "doublet", "spins_relaxed_in_DFT": ["doublet"], "in_PBE0-D3(BJ)": {"ligands": [{"ligand": "Br", "count": 3, "distances_Å": {"W–Br": [2.399]}, "summed_bond_order": 1.0, "intrinsic_charge_e": -0.26}, {"ligand": "O", "count": 1, "distances_Å": {"W–O": [1.67]}, "summed_bond_order": 1.98, "intrinsic_charge_e": -0.47}], "centre's_charge_e": {"intrinsic": 1.27, "Bader": 2.15}, "atoms_Å": "W 0.000 0.000 0.000; Br 2.348 0.491 0.031; Br 0.144 -2.307 -0.641; Br -1.025 0.293 2.138; O -0.675 0.836 -1.278"}}, {"species": "Br", "spin_in_ωB97M-V": "doublet"}, {"species": "WBr4", "spin_in_ωB97M-V": "triplet", "spins_relaxed_in_DFT": ["singlet", "triplet"], "other_low_spins'_electronic_energies_over_it_kJ_per_mol": {"broken-symmetry singlet": {"ωB97M-V": 29.6, "PBE0-D3(BJ)": 31.2, "r²SCAN-D4": 35.3, "ωB97M(2)": 28.0}}, "in_PBE0-D3(BJ)": {"ligands": [{"ligand": "Br", "count": 4, "distances_Å": {"W–Br": [2.378]}, "summed_bond_order": 1.06, "intrinsic_charge_e": -0.24}], "centre's_charge_e": {"intrinsic": 0.96, "Bader": 1.73}, "atoms_Å": "W 0.000 0.000 0.000; Br 1.990 -1.130 0.645; Br -1.720 -0.462 1.577; Br -0.674 -0.751 -2.153; Br 0.407 2.343 -0.070"}}, {"species": "O", "spin_in_ωB97M-V": "triplet", "other_low_spins'_electronic_energies_over_it_kJ_per_mol": {"broken-symmetry singlet": {"ωB97M-V": 85.8, "PBE0-D3(BJ)": 72.3, "r²SCAN-D4": 61.5, "ωB97M(2)": 87.5}}}], "relaxed_again_in_plane_waves": {"method": "From the same search, relaxed in rev-vdW-DF2 with the spin held, and with vibrations by finite differences. Its entropy is harmonic, at 1 bar, with softer modes raised to 50 cm⁻¹.", "species": [{"species": "WOBr4", "in_rev-vdW-DF2": {"spin": "singlet", "entropy_at_298_K_J_per_mol_K": 435, "wavenumbers_cm⁻¹_(imaginary_as_negative)": "22 99 99 113 138 183 223 223 240 263 264 1015"}}]}, "notes_on_the_results": {"doubts": ["ωB97M-V's energy of WOBr4 → WBr4 + O is 35 kJ/mol below CCSD(T)'s 582 (both electronic), so the main value is unsure."]}, "run_times": ["search over shapes, conformers and spins, with the learned potential OrbMol-v2, 3 runs (5 to 6 atoms): 20 to 32 s each on 4 vCPUs (AMD EPYC, Intel Xeon).", "rev-vdW-DF2 relaxations and vibrations in plane waves, in the DFT code (6 atoms): 875 s on 8 vCPUs (Intel Xeon).", "single points in four functionals in plane waves, in the DFT code, 6 runs (1 to 6 atoms): 57 to 257 s each on 8 vCPUs (AMD EPYC, Intel Xeon).", "PBE0-D3(BJ) relaxations and vibrations, in the DFT code, 3 runs (5 to 6 atoms): 911 to 3,750 s each on 8 vCPUs (AMD EPYC, Intel Xeon).", "single points in four functionals, with PBE0's charges and bond orders, in the DFT code, 4 runs (5 to 6 atoms): 186 to 543 s each on 8 vCPUs (AMD EPYC, Intel Xeon).", "survey of the ways to fall apart, with the learned potential OrbMol-v2 (6 atoms): 29 s on 4 vCPUs (Intel Xeon).", "PBE0 single points without and with spin–orbit coupling, in the DFT code, 5 runs (1 to 6 atoms): 3 to 279 s each on 4 vCPUs (AMD EPYC, Intel Xeon).", "CCSD(T) in a triple-zeta basis, and MP2 in a quadruple-zeta one, in the DFT code, 2 runs (5 to 6 atoms): 854 to 1,092 s each on 16 vCPUs (AMD EPYC, Intel Xeon).", "PBE0-D3(BJ) relaxations and vibrations, in the DFT code, 2 runs (1 atoms): 6 to 7 s each on 4 vCPUs (AMD EPYC).", "single points in four functionals, with PBE0's charges and bond orders, in the DFT code, 3 runs (1 atoms): 4 to 7 s each on 4 vCPUs (AMD EPYC).", "CCSD(T) in a triple-zeta basis, and MP2 in a quadruple-zeta one, in the DFT code, 2 runs (1 atoms): 3 to 4 s each on 4 vCPUs (AMD EPYC).", "CCSD(T) in a triple-zeta basis, and MP2 in a quadruple-zeta one, in the DFT code, in which at least one calculation stopped for want of memory (5 atoms): 318 s on 16 vCPUs (AMD EPYC).", "CCSD(T) in a triple-zeta basis, and MP2 in a quadruple-zeta one, in the DFT code (5 atoms): 694 s on 32 vCPUs (AMD EPYC)."]}